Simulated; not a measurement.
{"formula": "Sr3P14", "space_group": "P2_1/c", "property": "point defect", "of": {"defect": "Se on P's site", "site": ["P", "4e", 0.4266, 0.5516, 0.8186]}, "method": {"name": "HSE06 supercell at one k-point, with the atoms held where r²SCAN left them after a search in PBEsol, and corrected for its size", "program": "VASP 6.6.1, with our DFT code for the band gap and the permittivities, and pydefect 0.10.1 for the correction", "known_error": "Twenty donors' levels were 0.13 eV from measured ones on average, but the eight deeper than 0.1 eV were 0.3 off and the worst 1.2."}, "notes": ["Only the nearest neighbours are listed, so longer bonds may be left out.", "The remaining notes are on the crystal's structure and ground state.", "The gap in r²SCAN is typically 20 to 30% too narrow, by our tests."], "caution": "Some of these results are doubtful; see the notes after them.", "values": {"host_band_gap_eV": 2.54, "stable_charges": null, "transition_levels": [{"charges": "+1/0", "above_valence_band_eV": 1.69, "below_conduction_band_eV": 0.85}, {"charges": "0/-1", "above_valence_band_eV": 1.79, "below_conduction_band_eV": 0.75}, {"charges": "-1/-3", "above_valence_band_eV": null, "below_conduction_band_eV": null}]}, "structure": {"cell": {"a": 6.386, "b": 12.804, "c": 11.782, "beta": 122.72}, "sites": [["Sr", "2a", 0, 0, 0], ["Sr", "4e", 0.1954, 0.1578, 0.3872], ["P", "4e", 0.0273, 0.1472, 0.6461], ["P", "4e", 0.2454, 0.2273, 0.1376], ["P", "4e", 0.2526, 0.0021, 0.684], ["P", "4e", 0.2792, 0.0822, 0.859], ["P", "4e", 0.3796, 0.7079, 0.7287], ["P", "4e", 0.3888, 0.6758, 0.5485], ["P", "4e", 0.4266, 0.5516, 0.8186]], "relaxed_in": "r²SCAN", "starting_structure": "a calculated one from the Materials Project"}, "ground_state": {"method": "r²SCAN", "program": "our DFT code", "energy_above_hull_meV_per_atom": 3, "magnetic_order": "none"}, "notes_on_the_results": {"notes": ["Charges from +1 to −3 were calculated, in a supercell of 68 atoms whose images lie 11.8 Å apart. There, at one mean-value k-point, away from Γ, VASP relaxed 23 defect structures with PBEsol, and then, with r²SCAN, the best at each charge that the defect held. A relaxation stops, often at its first step in the second functional, once it is predicted to gain under 4 meV more in the first or 8 meV in the second, and that gain is counted. One that runs out of steps may have up to 50 meV left. The size correction (after Kumagai and Oba) uses a static permittivity of 12.0 to 15.0 by axis. Of three sites it is on the one that is lowest at a charge of +1, by 0.67 and 0.88 eV in PBEsol. Its other charges were started only there, and on another site its levels may differ. Of the seven sites that P has, only three were calculated.", "VASP then ran HSE06 on five of the defect's structures and on the perfect cell, with the atoms held. Those are the states that were stable in r²SCAN or might become so, and the hybrid hasn't tested any other charge. The valence-band top is the perfect cell's highest level, moved by r²SCAN's step from its k-point to the true top, and the gap of 2.5 eV is HSE06's by our DFT code.", "The study in r²SCAN has these doubts. At a charge of −3, but for the move of the conduction-band bottom to HSE06's, electrons are bound hardly more deeply than in the perfect crystal, if at all, and may lie on the host. So that charge isn't counted. Whether a charge more negative than −1 is stable isn't known, since that turns on an energy that this method can't give. The hybrid ran only on its structures, so a level beside a charge of −3 isn't settled here either.", "As the Fermi level rises through the gap, the defect's charge seems to go from +1 to 0, then −1, then −3. (+1/0) lies 1.69 eV above the valence-band top and 0.85 eV below the conduction-band bottom. (0/−1) lies 1.79 eV above the valence-band top and 0.75 eV below the conduction-band bottom. (−1/−3) isn't settled, and came out 2.31 eV above the valence-band top and 0.23 eV below the conduction-band bottom. It takes more than one electron at once (negative U), and there the charge −2 lies 0.17 eV higher.", "Counting from the valence-band top, the study from r²SCAN's energies, in the same gap, has (+1/0) at 1.56 eV; (0/−1) at 1.80 eV; (−1/−3) at 2.34 eV. Not all of that study's levels are settled.", "At a charge of +1, it has 2 P at 2.27 to 2.36 Å, where P had 2 P at 2.16 to 2.21 Å. At a charge of 0, with one unpaired electron and 52% of the atoms' spin on one P, it has 1 P at 2.24 Å, where P had 2 P at 2.16 to 2.21 Å (of which 1 P is now 3.10 Å away), and lies 0.3 Å off the site. At a charge of −1, it has 1 P at 2.25 Å, where P had 2 P at 2.16 to 2.21 Å (of which 1 P is now 3.45 Å away), and lies 0.5 Å off the site, and one P atom has moved 0.8 Å away from the defect's site. At a charge of −3, it has 3 Sr at 2.80 to 2.98 Å and 3 P at 2.95 to 3.32 Å, where P had 2 P at 2.16 to 2.21 Å (of which 2 P are now 3.51 to 3.91 Å away), and lies 1.5 Å off the site, and 2 Sr atoms have moved 0.8 to 1.0 Å towards the defect's site.", "That near the conduction-band bottom, and at so high a charge, (−1/−3) may not lie in the gap at all, given the error of the correction for the cell's size.", "The charge 0 is stable by only 0.05 eV, which is within this method's error, so it may not be stable at all. HSE06 often makes so wide a gap too narrow, by a few tenths of an eV or, in the widest, by over 2 eV, so levels may lie further from one edge or both than is given, and one just inside the true gap may be missed."]}, "run_times": {"this_property": ["Our DFT code, r²SCAN single point (34 atoms, 12 k-points): 18 s on 4 vCPUs (AMD EPYC).", "Our DFT code, HSE06 single point with band energies (34 atoms, 12 k-points, bands at 6 k-points): 5.8 min on 32 vCPUs (AMD EPYC).", "Our DFT code, r²SCAN single point with band energies (34 atoms, 45 k-points, bands at 4 k-points): 15 s on 16 vCPUs (AMD EPYC).", "Our DFT code, r²SCAN DFPT Γ-point phonons, permittivity and Born charges with their ground state (34 atoms, 24 k-points, further k-points of its own for the field's response): 5.3 min on 16 vCPUs (Intel Xeon).", "pydefect, finite-size charge corrections, 28 runs: 2 to 3 s each on 4 vCPUs, summing to 62 s.", "Its runs, timed or not, include those on the perfect crystal, and the semilocal search for the defect's structures."]}}